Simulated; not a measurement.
{"formula": "RbLuO2", "space_group": "R-3m", "property": "phonon spectrum", "method": {"name": "harmonic phonons by finite displacements in r²SCAN", "program": "The DFT code for the forces and phonopy 4.13 for the interpolation, with our own scripts for the force constants and sums", "known_error": "In our tests of r²SCAN on insulators without moments, the highest optical frequency at Γ, without any longitudinal shift, was typically 1.3% from the measured one (91 crystals) and the entropy at 298 K 1.2% (62), with nine in ten within about 6 and 4%, but one soft polar mode was 30% too low."}, "notes": ["The force constants are from frozen waves at 8 distinct wavevectors, on a superlattice that is at least 13 Å across.", "The LO–TO splitting is from Born charges and ε∞ found by perturbation theory with r²SCAN.", "The optical frequencies at Γ are without the shift of the longitudinal modes.", "The sums over the modes are given whether or not the crystal survives to each temperature, and leave out anharmonicity and thermal expansion.", "An instability between the calculated wavevectors could be missed, as could a weak one to a uniform strain.", "The Debye temperature is that of a Debye spectrum with the same mean frequency, and can lie far from the usual one, which rests on the sound waves.", "The dispersion's lines are in the reciprocal axes of the conventional cell, and run from Γ up to the wave that doubles the primitive cell. A point with * is interpolated, which is least sure for the lowest branches, and can make a real mode imaginary. At ζ = 0 the longitudinal modes have their shift for that direction.", "Wavevectors q are in the reciprocal axes of the conventional cell.", "The remaining notes are on the crystal's structure and ground state.", "The gap in r²SCAN is typically 20 to 30% too narrow, by our tests."], "structure": {"cell": {"a": 3.4, "c": 19.464}, "sites": [["Rb", "3a", 0, 0, 0], ["Lu", "3b", 0, 0, 0.5], ["O", "6c", 0, 0, 0.2246]], "relaxed_in": "r²SCAN", "starting_structure": "a measured one from the Crystallography Open Database"}, "values": {"has_imaginary_modes": false, "highest_frequency_cm-1": 519, "optical_frequencies_at_gamma_cm-1": [71, 71, 149, 237, 237, 342, 373, 373, 498], "highest_longitudinal_frequency_at_gamma_cm-1": 501, "frequencies_at_zone_boundary_cm-1": {"q = (0, 0, 3/2)": [42, 42, 61, 61, 97, 146, 241, 241, 371, 371, 496, 501], "q = (0, 1/2, 1)": [83, 87, 107, 108, 146, 198, 306, 313, 348, 350, 397, 515], "q = (1/2, 0, 1/2)": [84, 101, 108, 110, 140, 195, 317, 338, 338, 345, 403, 505]}, "dispersion_cm-1": {"(ζ, 0, 0)": {"ζ = 0": [0, 0, 0, 71, 71, 149, 237, 342, 373, 373, 498, 501], "ζ = 3/8*": [80, 83, 103, 128, 133, 181, 302, 309, 353, 372, 404, 512], "ζ = 3/4": [71, 75, 87, 111, 128, 150, 276, 293, 363, 372, 442, 505], "ζ = 9/8*": [55, 66, 69, 86, 89, 140, 252, 314, 351, 367, 479, 502], "ζ = 3/2": [83, 87, 107, 108, 146, 198, 306, 313, 348, 350, 397, 515]}, "(ζ, ζ, 0)": {"ζ = 0": [0, 0, 0, 71, 71, 149, 237, 342, 373, 373, 498, 501], "ζ = 1/6*": [68, 77, 103, 117, 138, 153, 291, 296, 364, 400, 408, 511], "ζ = 1/4": [86, 100, 121, 129, 137, 182, 295, 328, 361, 381, 394, 498], "ζ = 1/3*": [96, 100, 120, 126, 170, 171, 316, 331, 334, 392, 403, 488], "ζ = 1/2": [83, 87, 107, 108, 146, 198, 306, 313, 348, 350, 397, 515]}, "(0, 0, ζ)": {"ζ = 0": [0, 0, 0, 71, 71, 177, 237, 237, 373, 373, 498, 498], "ζ = 3/8*": [15, 15, 32, 70, 70, 174, 237, 237, 373, 373, 497, 499], "ζ = 3/4*": [28, 28, 61, 67, 67, 165, 239, 239, 372, 372, 497, 500], "ζ = 9/8*": [38, 38, 63, 63, 85, 153, 240, 240, 371, 371, 496, 500], "ζ = 3/2": [42, 42, 61, 61, 97, 146, 241, 241, 371, 371, 496, 501]}}, "density_of_states": {"bin_width_cm-1": 40, "percent_of_modes": [0, 7, 24, 13, 6, 0, 2, 12, 9, 11, 5, 1, 9]}, "mean_frequency_cm-1": 245, "mean_frequency_by_element_cm-1": {"Rb": 104, "Lu": 134, "O": 370}, "debye_temperature_of_the_mean_frequency_K": 469, "widest_gap_cm-1": 39, "branch_groups": [{"branches": 6, "range_cm-1": [0, 198], "kinetic_energy_percent": {"Rb": 50, "Lu": 48}}, {"branches": 6, "range_cm-1": [237, 519], "kinetic_energy_percent": {"O": 97}}], "zero_point_energy_meV_per_atom": 45.5, "vibrational_free_energy_meV_per_atom": {"50 K": 45, "100 K": 42, "200 K": 27, "298 K": 3, "600 K": -112, "1000 K": -321}, "vibrational_entropy_J_per_K_mol_atoms": {"50 K": 2.8, "100 K": 8.9, "200 K": 19.6, "298 K": 27.7, "600 K": 43.9, "1000 K": 56.3}, "isochoric_heat_capacity_J_per_K_mol_atoms": {"50 K": 5.9, "100 K": 11.9, "200 K": 18.8, "298 K": 21.7, "600 K": 24.0, "1000 K": 24.6}, "isochoric_specific_heat_at_298_K_J_per_g_K": 0.296, "mean_on_site_force_constant_N_per_m": {"Rb": 60, "Lu": 228, "O": 135}, "rms_displacement_along_one_axis_at_298_K_Å": {"Rb": 0.1, "Lu": 0.065, "O": 0.078}, "rms_displacement_along_one_axis_at_0_K_Å": {"Rb": 0.045, "Lu": 0.029, "O": 0.056}, "rms_displacement_by_axis_at_298_K_Å": {"Rb": {"c": 0.098, "perpendicular to c": 0.101}, "Lu": {"c": 0.072, "perpendicular to c": 0.061}, "O": {"c": 0.081, "perpendicular to c": 0.076}}}, "ground_state": {"method": "r²SCAN", "program": "dft", "energy_above_hull_meV_per_atom": 0, "magnetic_order": "none"}, "notes_on_the_results": {"notes": ["The zone's boundary is listed only where a wave doubles the cell. The softest mode there has 89% of its kinetic energy on Lu and 11% on O, and moves the atoms mostly perpendicular to c. Lu moves furthest."]}, "run_times": {"this_property": ["r²SCAN single point, 34 runs: from 6 s (4 atoms, 256 k-points) to 39 s (16 atoms, 64 k-points) on 4 vCPUs (AMD EPYC), summing to 14 min.", "r²SCAN DFPT permittivity and Born charges with their ground state (4 atoms, 196 k-points, further k-points of its own for the field's response): 10 s on 4 vCPUs (AMD EPYC).", "phonopy, phonon spectrum and thermal properties from given force constants (4 atoms): 2 s on 4 vCPUs (AMD EPYC).", "phonopy, phonon density of states from given force constants (4 atoms): 1 s on 4 vCPUs (AMD EPYC).", "phonopy, phonon dispersion from given force constants (4 atoms): 1 s on 4 vCPUs (AMD EPYC).", "Together these used 56 vCPU-minutes."]}}